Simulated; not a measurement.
{"formula": "BaSrGa2Si2", "space_group": "P-3m1", "property": "electron–phonon coupling and superconductivity", "method": {"name": "Harmonic phonons and their coupling to the electrons by linear response in r²SCAN, without spin–orbit coupling, and then the isotropic Eliashberg equations, with an assumed μ* of 0.13, the conventional value (arXiv:cond-mat/9604124), which we take at the phonons' root mean square energy", "program": "dft", "known_error": "In our tests on 39 superconductors it gave 0.3 to 5.5 times the measured transition temperature, and typically 1.3 times, on 20 its λ was typically 1.5 times the value inferred from experiment, and a few metals that hardly superconduct, or don't, got transitions of up to 12 K."}, "notes": ["The mesh of phonons stands for a supercell 12 Å wide. The electrons' smearing of 0.4 eV, with which the phonons were calculated, can hide a weak charge-density wave. For the sums over the Fermi surface, the phonons and their coupling were interpolated onto a much denser mesh.", "Our own script gets the gap at 0 K, which is Δ and not 2Δ, from the isotropic transition by Mitrović's fit, the coherence length from that gap, and the penetration depth from λ and the plasma energy, as means over directions for a crystal without defects."], "caution": "Some of these results are doubtful; see the notes after them.", "structure": {"cell": {"a": 4.197, "c": 9.944}, "sites": [["Ba", "1a", 0, 0, 0], ["Sr", "1b", 0, 0, 0.5], ["Ga", "2d", "1/3", "2/3", 0.2546], ["Si", "2d", "1/3", "2/3", 0.7343]], "relaxed_in": "r²SCAN", "starting_structure": "a calculated one from the Alexandria database"}, "values": {"electron_phonon_coupling_lambda": 1.55, "lambda_by_the_element_that_moves": {"Ba": 0.14, "Sr": 0.08, "Ga": 1.08, "Si": 0.25}, "three_lowest_branches_share_of_lambda_percent": 81, "most_strongly_coupled_share_of_the_zone_that_gives_half_of_lambda_percent": 37, "superconducting_temperature_K": 7.6, "superconducting_temperature_at_other_mu_star_K": {"0.10": 8.6, "0.16": 6.7}, "superconducting_temperature_anisotropic_K": 7.7, "superconducting_temperature_by_mcmillans_formula_K": 7.3, "superconducting_temperature_by_allen_and_dynes_formula_K": 8.4, "superconducting_gap_meV": 1.4, "gap_spread_percent": 32, "london_penetration_depth_nm": 87, "coherence_length_nm": 34, "sommerfeld_coefficient_with_phonon_enhancement_mJ_per_K2_per_mol_of_formula_units": 13, "states_of_both_spins_at_fermi_level_per_eV_per_atom": 0.37, "plasma_energy_eV": 3.6, "root_mean_square_fermi_speed_1e6_m_per_s": 0.58, "coupling_weighted_logarithmic_mean_phonon_energy_meV": 5.9, "coupling_weighted_root_mean_square_phonon_energy_meV": 10, "lambda_times_mean_square_phonon_energy_meV2": 160, "phonon_energy_below_which_half_of_lambda_lies_meV": 4.8, "highest_phonon_energy_meV": 45}, "ground_state": {"method": "r²SCAN", "program": "dft", "energy_above_hull_meV_per_atom": 2, "magnetic_order": "none"}, "notes_on_the_results": {"notes": ["The anisotropic transition temperature is from equations that let the gap vary over the Fermi surface, and follow the density of states away from the Fermi level. At a quarter of that temperature, the middle 90% of the states at the Fermi level have gaps of 1.26 to 1.73 meV, a spread of 32% of their mean.", "With an eighth of the points on the mesh for the Fermi surface, λ comes out within 1%, and the transition within 0.1 K. The full mesh's density of states is within 3% of the converged one. The phonons' own mesh wasn't refined. The phonons were calculated directly at none of the wavevectors that would double the primitive cell, so an instability there could be missed.", "Its λ is over 1.3, and one so large is often overstated. In our test, three compounds with one got about two to four times the λ that measurements give."]}, "run_times": {"this_property": ["r²SCAN single point, 2 runs (6 atoms): 3 s (72 k-points) and 7 s (576 k-points) on 4 vCPUs (AMD EPYC).", "r²SCAN relaxation (6 atoms, 243 k-points, 2 steps): 6 s on 4 vCPUs (AMD EPYC).", "r²SCAN DFPT electron–phonon coupling with its ground state, Boltzmann resistivity and Eliashberg equations (6 atoms, 243 k-points, 9-point q-mesh, 4,608-point fine k- and q-mesh): 47 min on 16 vCPUs (Intel Xeon).", "Together these used 13 vCPU-hours."]}}